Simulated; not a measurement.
{"formula": "Ga2Te2Se", "space_group": "Cc", "property": "piezoelectric response", "method": {"name": "r²SCAN+rVV10, from the Berry phases and stresses of strained cells, the Born charges and the vibrations at Γ, at 0 K, with the response to a field in r²SCAN", "program": "dft", "known_error": "In our tests of r²SCAN on three crystals like wurtzite, d₃₃ was 2 to 20% from the measured one, and a soft crystal's coefficients, or those whose electrons' and atoms' parts largely cancel, can be much further off."}, "notes": ["The coefficients are the independent ones of one domain, in Voigt's notation, with x along a and y in the plane of a and b. e is for a held strain, and d for a free crystal. Both change sign in the inverted crystal.", "The values leave out spin–orbit coupling.", "The remaining notes are on the crystal's structure and ground state.", "Without spin–orbit coupling, a narrow gap in r²SCAN+rVV10 of a compound of Sb, Te, Hg or Tl can be too wide as well as too narrow."], "caution": "Some of these results are doubtful; see the notes after them.", "values": {"largest_longitudinal_e_C_per_m2": 0.19, "largest_longitudinal_d_pC_per_N": 2.9, "largest_shear_d_pC_per_N": 5.2, "size_of_hydrostatic_d_pC_per_N": 3.5, "largest_longitudinal_g_mV_m_per_N": 22.8, "largest_thickness_coupling_k2_percent": 0.3, "largest_shear_thickness_coupling_k2_percent": 0.4, "largest_clamped_film_e31f_C_per_m2": 0.12, "largest_harvesting_figure_GPa": 0.12, "e_C_per_m2": {"e11": 0.11, "e12": 0.09, "e13": 0.01, "e15": 0.05, "e24": 0.09, "e26": 0.0, "e31": 0.02, "e32": 0.11, "e33": 0.17, "e35": -0.06}, "d_pC_per_N": {"d11": 2.0, "d12": 0.7, "d13": -0.2, "d15": 3.3, "d24": 4.1, "d26": -0.4, "d31": -0.6, "d32": 1.5, "d33": 1.6, "d35": -3.7}, "elastic_constants_GPa": {"C11": 50.0, "C12": 23.2, "C13": 11.5, "C22": 68.7, "C23": 14.6, "C33": 96.1, "C44": 22.6, "C55": 15.9, "C66": 21.5, "C15": -0.8, "C25": -0.3, "C35": -2.0, "C46": 1.3}}, "structure": {"cell": {"a": 12.319, "b": 7.003, "c": 7.669, "beta": 119.77}, "sites": [["Ga", "4a", 0, 0.078, 0], ["Ga", "4a", 0.1539, 0.4163, 0.4777], ["Te", "4a", 0.2122, 0.0864, 0.6356], ["Te", "4a", 0.3609, 0.3778, 0.1048], ["Se", "4a", 0.0268, 0.4186, 0.1053]], "relaxed_in": "r²SCAN+rVV10", "starting_structure": "a calculated one from the Open Quantum Materials Database"}, "ground_state": {"method": "r²SCAN+rVV10", "program": "dft", "energy_above_hull_meV_per_atom": 35, "magnetic_order": "none"}, "notes_on_the_results": {"notes": ["The longitudinal e is largest in size along (x, y, z) = (−0.25, 0.00, 0.97), at +0.19 C/m². Of that, +0.50 comes from the electrons with the atoms held, and −0.31 from the atoms' shifts, to which the vibration at 190 cm⁻¹ (52% Se and 42% Ga, by kinetic energy) gives −0.25.", "A plate's most nearly longitudinal thickness vibration has a coupling k² of up to 0.3%, with the plate's normal along (x, y, z) = (0.96, 0.00, 0.28). Along it, the static permittivity with the cell held is 11.3, and the stiffness against stretching is 48 GPa. A shear thickness vibration's k² is up to 0.4%, with the normal along (x, y, z) = (−0.93, 0.00, 0.37). Its motion is along (x, y, z) = (0.41, 0.00, 0.91), with an e of 0.10 C/m² in size and a stiffness at zero field of 23.4 GPa. The static permittivity along that normal is 12.6.", "In a film that its substrate holds in the plane, the transverse coefficient e₃₁,f, which is the charge on its faces for a stretch in the plane, is up to 0.12 C/m² in size, with the film's normal along (x, y, z) = (0.41, 0.00, 0.91). With that normal, e₃₁,f is +0.12 C/m² for a stretch along (x, y, z) = (0.00, 1.00, 0.00), against +0.08 for one across that. Of the +0.12, −0.20 comes from the electrons with the atoms held, and +0.32 from the atoms' shifts, to which the vibration at 183 cm⁻¹ (54% Ga, 28% Te and 17% Se, by kinetic energy) gives +0.17. The harvesting figure e₃₁,f²/ε is up to 0.12 GPa, with the normal along (x, y, z) = (0.46, 0.00, 0.89), where the film's relative permittivity is 13.8.", "In size, the largest longitudinal d is 2.9 pC/N, along (x, y, z) = (−0.34, 0.52, 0.78). The largest voltage coefficient g of a plate with electrodes on its faces, which is d over the free crystal's permittivity, both along its normal, is 22.8 mV m/N, along (x, y, z) = (0.98, 0.00, 0.19). The largest shear coefficient of any cut is 5.2 pC/N in size, with the field along (x, y, z) = (−0.92, 0.00, 0.39), and the shear in a plane that contains the field. The hydrostatic coefficient, which is the polarisation that an equal pressure on all sides gives, is 3.5 pC/N in size.", "The electrons' and the atoms' parts largely cancel, so e and the figures that follow from it are rough.", "The remaining notes are on the crystal's structure and ground state.", "Another structure of this formula, one from OQMD in space group Cc too but with its atoms arranged differently, lies 20 meV per atom below the crystal."]}, "run_times": {"this_property": ["r²SCAN+rVV10 finite-difference Γ-point phonons with their ground state (10 atoms, 135 k-points): 5.9 min on 16 vCPUs (Intel Xeon).", "r²SCAN DFPT permittivity and Born charges with their ground state (10 atoms, 135 k-points, further k-points of its own for the field's response): 3.8 min on 16 vCPUs (Intel Xeon).", "r²SCAN+rVV10 single point with Berry-phase polarisation, 9 runs (10 atoms, 294 k-points): 13 s to 2.5 min each on 16 vCPUs, summing to 7.8 min.", "Together these used 4.6 vCPU-hours."]}}